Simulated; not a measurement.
{"formula": "CsCdCl3", "space_group": "Pm-3m", "property": "refractive index and optical absorption", "method": {"name": "r²SCAN+rVV10 by independent particles, moved to HSE06's gap, without excitons, local fields, phonons or spin–orbit coupling", "program": "dft", "known_error": "In our tests on 54 crystals with direct gaps over 1.2 eV, it missed the refractive index measured below the gap by 3% on average, while Abbe numbers were about a quarter too high, and absorption near the edge was often only half the measured."}, "notes": ["The onsets share the error of HSE06's gap. In our tests on 31 oxides and halides of Zn, Cd, Ga, In, Ge, Sn or Sb, HSE06's gap was nearly always narrower than the measured one, by 0.55 eV on average.", "The remaining notes are on the crystal's structure and ground state.", "The gap of a halide in r²SCAN+rVV10 is typically 25 to 35% too narrow, by our tests."], "values": {"refractive_index_at_long_wavelengths": 1.79, "electronic_permittivity": 3.22, "refractive_index_at_589_nm": 1.83, "abbe_number": 32, "onset_of_direct_absorption_at_1_per_μm_eV": 3.85, "onset_above_band_gap_eV": 0.67, "onset_of_direct_absorption_at_10_per_μm_eV": 5.9, "direct_absorption_at_589_nm_per_μm": 0, "efficiency_of_an_ideal_solar_cell_0.5_μm_thick_by_direct_absorption_percent": 0.1}, "measured": ["Measured on CsCdCl3 (P63/mmc): refractive index 1.737 (at 589 nm, in the basal plane, grain immersion in white light).", "Measured on CsCdCl3 (P63/mmc): refractive index 1.75 (at 589 nm, along c, grain immersion in white light)."], "structure": {"cell": {"a": 5.218}, "sites": [["Cs", "1a", 0, 0, 0], ["Cd", "1b", 0.5, 0.5, 0.5], ["Cl", "3c", 0, 0.5, 0.5]], "relaxed_in": "r²SCAN+rVV10", "starting_structure": "a calculated one from the Materials Project"}, "ground_state": {"method": "r²SCAN+rVV10", "program": "dft", "energy_above_hull_meV_per_atom": 0, "magnetic_order": "none"}, "notes_on_the_results": {"notes": ["Every transition is moved up by 0.75 eV, which makes the least direct gap 3.83 eV, as in HSE06. The band gap in HSE06 is 3.18 eV, and without phonons nothing is absorbed between the two.", "The transition across r²SCAN+rVV10's least direct gap, at Γ, is allowed: its Kane energy 2|p|²/m is 4.09 eV, as a mean over polarisations. That is summed over the 3 transitions within about 0.03 eV of the lowest.", "Up to 11 eV, the mean ε₂, smoothed, has peaks of 2.7 at 7.0 eV, 4.2 at 9.3 eV and 4.9 at 10.2 eV.", "Sunlight (AM1.5G) offers 1.1 mA/cm² above the band gap of 3.18 eV, of which a film 500 nm thick on a mirror, with no reflection at its front, absorbs 0.0 by direct transitions. With only the radiative loss of a perfect absorber with that gap, a film's efficiency would be 0.1%. With so indirect a gap a real film also absorbs with a phonon's help, as silicon does, and could be far more efficient."]}, "run_times": {"this_property": ["HSE06 single point with band energies (5 atoms, 54 k-points, bands at 1 k-point): 8 s on 16 vCPUs (AMD EPYC).", "r²SCAN+rVV10 single point with independent-particle optics, 2 runs (5 atoms, 108 k-points): 8 s (1 k-point for the optics, 12 empty bands) and 18 s (26 empty bands) on 4 vCPUs (AMD EPYC).", "Together these used 3.9 vCPU-minutes."]}}